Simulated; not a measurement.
{"formula": "TiFeSb", "space_group": "Pnma", "property": "magnetic ground state among collinear orders", "method": {"name": "r²SCAN", "program": "dft", "known_error": "On metals of V to Ni other than oxides and halides in our tests, it told rightly whether a magnet has a net moment or is an antiferromagnet in 82 of 96, made strong magnets' net moments 14% too large on average, and gave moments to 13 of 22 that have no magnetic order. Its competing phases and elements may have used any of our builds. Put on one zero, their energies agreed within 0.13 meV per atom in nine of ten, but about one magnetic run in fifty ended in another state."}, "notes": ["The moments are spins alone, and a site's is that within a sphere whose radius is about 0.4 of its atom's shortest bond.", "The values with spin–orbit coupling rest on a further run, with no atom moved and the spins started along c. All the others leave it out.", "r²SCAN puts the magnetic metals Cr, Fe and Co too low in energy beside many of their compounds, so one that has been made can seem unstable, most of all where that element is among its competing phases.", "Plain r²SCAN's moments in the antiferromagnetic metals that we tested were about right where the measured ones are large, but 1 to 2 μB too high where those are about 2 μB or less. Plain r²SCAN also gives moments, small or large, to many metals that have no magnetic order."], "caution": "Some of these results are doubtful; see the notes after them.", "structure": {"cell": {"a": 6.638, "b": 4.239, "c": 7.285}, "sites": [["Ti", "4c", 0.0027, 0.25, 0.241], ["Fe", "4c", 0.1293, 0.25, 0.5743], ["Sb", "4c", 0.2407, 0.25, 0.9112]], "relaxed_in": "r²SCAN", "starting_structure": "a guess, made by putting other elements into a known structure and scaling its cell"}, "values": {"magnetic_order": "antiferromagnetic", "kind_of_order_is_decided_in_this_method": true, "net_moment_μB_per_formula_unit": 0.0, "site_moments_μB": {"Ti": [0.54, -0.54], "Fe": [2.23, -2.23]}, "with_spin_orbit": {"sizes_of_spin_moments_μB": {"Ti": 0.54, "Fe": 2.23}}, "without_it_on_the_same_k_points": {"sizes_of_spin_moments_μB": {"Ti": 0.54, "Fe": 2.23}}, "list_of_orders": [{"order": "the ground state's order (spins opposed in none of the Fe–Fe pairs at 2.95 Å and all at 4.20 Å)", "energy_meV_per_magnetic_atom": -48}, {"order": "spins opposed in none of the Fe–Fe pairs at 2.95 Å and half at 4.20 Å", "energy_meV_per_magnetic_atom": -9.5}, {"order": "parallel spins on Fe with Ti opposed", "energy_meV_per_magnetic_atom": 0}, {"order": "spins opposed in half of the Fe–Fe pairs at 2.95 Å and all at 4.20 Å", "energy_meV_per_magnetic_atom": 3.2}, {"order": "spins opposed in all of the Fe–Fe pairs at 2.95 Å and all at 4.20 Å", "energy_meV_per_magnetic_atom": 37}]}, "ground_state": {"method": "r²SCAN", "program": "dft", "energy_above_hull_meV_per_atom": 113}, "notes_on_the_results": {"notes": ["By their coarse meshes of k-points, the list's energies can be several meV off.", "Another structure of this formula, one from the Materials Project in space group F-43m, lies 91 meV per atom below the crystal.", "Spins are parallel out to 2.93 Å, and opposed in all of the Fe–Fe pairs at 4.19 Å and in none at 4.24 Å. The spins form (100) layers 1.7 Å apart, two up and two down.", "This is the lowest state found from 20 collinear starts. The list's distances and energies, per Fe, are from rougher runs with fewer k-points, on the structure relaxed from parallel spins. With the two compared states relaxed and with the full k-points, this state lies 51 meV per Fe below the state whose large Fe spins are parallel. The list leaves out further states, from +6.9 up."]}}